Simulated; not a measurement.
{"formula": "TlCu2SnCl8", "space_group": "P-1", "property": "relaxed structure and formation energy", "method": {"name": "r²SCAN+U+rVV10 (U = 3 eV on Cu)", "program": "our DFT code", "known_error": "On oxides, oxysalts and halides of mono- and divalent Cu in our tests, each left out of the fit of its elements' energies, it missed measured formation enthalpies by 0.02 eV per atom on average. Its competing phases and elements may have used any of our builds. Put on one zero, their energies agreed within 0.13 meV per atom in nine of ten, but about one magnetic run in fifty ended in another state."}, "notes": ["The values with spin–orbit coupling rest on a further run, with no atom moved and the spins started along c. All the others leave it out. In our tests on six compounds, our DFT code and VASP differed by 0.01 eV per atom on average in the coupling's effect on the formation energy.", "The hull is built from a list of measured and predicted phases of these elements, in the same method. Most of those were relaxed by a learned potential and then loosely by DFT, which in a few left the potential's cell as it was.", "The energies of the metals with a U, and of O₂, F₂ and Cl₂, each have a shift that is fitted to measured formation enthalpies.", "A label such as Cl1 counts that element's sites, in the structure's order.", "The formation energy is relative to hcp Tl, Cu's fitted energy, grey Sn and Cl₂'s fitted energy.", "Our list of phases has no other structure of this formula, so none was compared.", "Its gap is called direct or indirect in the zone of the magnetic cell, which is twice as large as the crystal's primitive cell and folds its bands.", "In our tests on five chlorides and bromides, the gap in r²SCAN with a U was up to 1.5 eV too narrow.", "r²SCAN+U+rVV10 can choose the wrong magnetic order, or give one to a crystal that really has none.", "Where Cu is beyond divalent, the gap and the moments can be false: r²SCAN with a U gave both to LaCuO₃, whose films are paramagnetic metals (Wang et al., arXiv:2504.07369, 2025)."], "caution": "Some of these results are doubtful; see the notes after them.", "values": {"formation_energy_eV_per_atom": -0.959, "energy_above_hull_meV_per_atom": 47, "band_gap_eV": 0.45, "gap_is_direct": false, "least_direct_gap_eV": 0.47, "density_g_per_cm3": 3.99, "volume_Å3_per_atom": 25.43, "magnetic_order": "antiferromagnetic", "kind_of_order_is_decided_in_this_method": true, "net_moment_μB_per_formula_unit": 0.0, "formation_energy_with_spin_orbit_eV_per_atom": -0.942, "band_gap_with_spin_orbit_eV": 0.45, "dimensions_of_bonding": 3, "is_polar": false, "nearest_neighbours_Å": {"Cu–Cl": 2.22, "Sn–Cl": 2.39, "Tl–Cl": 3.16}, "neighbours": {"Tl": "8 Cl at 3.16 to 3.53 Å [2 more Cl at 3.94 Å]", "Cu": "4 Cl at 2.22 to 2.45 Å [CuCl₄, with angles of 96 to 147°]", "Sn": "6 Cl (2 at 2.39, 2 at 2.47 and 2 at 2.51 Å) [SnCl₆ octahedron]", "Cl1": "1 Cu at 2.45 Å, 1 Sn at 2.51 Å (Cu–Cl–Sn 119°) and 1 Tl at 3.38 Å", "Cl2": "1 Sn at 2.39 Å and 1 Tl at 3.16 Å (Sn–Cl–Tl 106°)", "Cl3": "1 Cu at 2.27 Å and 1 Sn at 2.47 Å (Cu–Cl–Sn 105°)", "Cl4": "2 Cu at 2.22 and 2.29 Å (84° apart) and 2 Tl at 3.32 and 3.53 Å"}, "shortest_distances_of_other_pairs_Å": {"Cu–Cu": 3.02, "Cu–Sn": 3.77}, "lowest_mixture_of_other_formulas": [{"formula": "Cu2SnCl6", "space_group": "R3", "share_of_atoms": 0.375, "formation_energy_eV_per_atom": -0.945, "structure_is_by_analogy": true}, {"formula": "Tl2SnCl6", "space_group": "Fm-3m", "share_of_atoms": 0.375, "formation_energy_eV_per_atom": -1.235, "structure_is_from": "the Materials Project"}, {"formula": "CuCl2", "space_group": "C2/m", "share_of_atoms": 0.25, "formation_energy_eV_per_atom": -0.754, "structure_is_from": "the Materials Project"}], "energy_above_that_mixture_meV_per_atom": 47}, "structure": {"cell": {"a": 6.068, "b": 6.444, "c": 8.266, "alpha": 73.58, "beta": 80.11, "gamma": 84.67}, "sites": [["Tl", "1a", 0, 0, 0], ["Cu", "2i", 0.4778, 0.5235, 0.8164], ["Sn", "1g", 0, 0.5, 0.5], ["Cl", "2i", 0.0855, 0.5228, 0.7805], ["Cl", "2i", 0.1659, 0.8388, 0.3595], ["Cl", "2i", 0.3619, 0.2998, 0.4499], ["Cl", "2i", 0.5123, 0.7685, 0.9635]], "relaxed_in": "r²SCAN+U+rVV10 (U = 3 eV on Cu)", "before_relaxation": {"source": "a calculated one from the Alexandria database", "space_group": "P-1", "cell": {"a": 6.275, "b": 6.967, "c": 8.673, "alpha": 70.57, "beta": 81.81, "gamma": 84.11}, "sites": [["Tl", "1a", 0, 0, 0], ["Cu", "2i", 0.4939, 0.5193, 0.8211], ["Sn", "1g", 0, 0.5, 0.5], ["Cl", "2i", 0.1223, 0.4817, 0.7705], ["Cl", "2i", 0.1555, 0.8263, 0.3648], ["Cl", "2i", 0.3481, 0.3128, 0.432], ["Cl", "2i", 0.4851, 0.7572, 0.957]]}}, "notes_on_the_results": {"notes": ["DFT reaches this structure both by itself and after a learned potential has taken the relaxation's first steps. No distortion of lower symmetry was looked for, except any that an order of spins or orbitals brings, so the crystal may be unstable against one.", "Through its 8 Cl, Tl shares edges with 2 Tl, 2 Cu and 2 Sn, and corners with 6 Cu. Through its 4 Cl, Cu shares edges with 1 Tl and 1 Cu, and corners with 3 Tl and 2 Sn. Through its 6 Cl, Sn shares edges with 2 Tl, and corners with 4 Cu.", "Occupations of the d shells' natural orbitals, out of 1 for each spin, with U = 3 eV on Cu: Cu, majority 1.00 × 3, 0.99 × 2 and minority 1.00 × 3, 0.99, 0.70.", "The electrons with a U may settle in several states, and this is the lowest that a search found in this cell.", "Spin–orbit coupling changes the gap by at most a third, and on average narrows the direct gaps by under a third of the least one, so the bands are taken not to be inverted by it."]}, "run_times": {"relaxation_and_ground_state": ["The learned potential PET-MAD, first guess at the structure, which DFT may not use (12 atoms): 13 s on 4 vCPUs (AMD EPYC).", "Our DFT code, r²SCAN+U+rVV10 single point, 38 runs: from 4 s (12 atoms, 72 k-points, light settings) to 34 s (24 atoms, 36 k-points, spin-polarised, light settings) on 16 vCPUs, summing to 13 min.", "Our DFT code, r²SCAN+U+rVV10 search for the lowest filling of the orbitals, 3 runs (spin-polarised, light settings): from 71 s to 76 s (both of those: 12 atoms, 12 k-points) on 4 vCPUs (Intel Xeon), summing to 3.7 min.", "Our DFT code, r²SCAN+U+rVV10 relaxation, 6 runs (spin-polarised): from 10 s (12 atoms, 32 k-points, 7 steps) to 2.0 min (24 atoms, 72 k-points, 5 steps) on 16 vCPUs, summing to 4.1 min.", "Our DFT code, r²SCAN+U+rVV10 single point with band energies, 3 runs (24 atoms, spin-polarised): from 36 s (24 k-points, bands at 13 k-points) to 47 s (72 k-points, bands at 155 k-points) on 16 vCPUs, summing to 2.0 min.", "Our DFT code, r²SCAN+U+rVV10+SOC single point with band energies, 2 runs (24 atoms, 24 k-points): 31 s (bands at 13 k-points) and 2.0 min (with a search for the band edges over many further k-points) on 16 vCPUs.", "Together these used 6.0 vCPU-hours."]}}